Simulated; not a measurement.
{"material": "amorphous SiO₂/largely crystalline HfO₂ with an oxide layer of 50% La and 50% Na, at 10.9×10¹⁴ cations/cm²", "family": "thinner and thicker dipole layers between amorphous silica and largely crystalline hafnia", "design": {"dopant": "Na", "codopant": "La", "share": 50, "cations": 12}, "added_cations_1e14_per_cm2": {"La": 5.44, "Na": 5.44}, "method": "Learned potentials made this structure. NEP89 quenched the two films, and PET-MAD relaxed them, and then, with every mass set to 25 u, melted the middle of the stack at 5000 K, held it at 3200 K for 4.5 ps, cooled it to 1400 K in 9 ps and then to 100 K, and relaxed it. r²SCAN at 500 eV (PAW, Γ point, dipole correction) then relaxed it for up to 12 steps, towards 0.12 eV/Å. Atoms tagged 0 stayed where the potentials put them, and those tagged 2 moved as one body. The undoped stacks' and crystalline oxides' values were calculated beforehand in the DFT code, with the same PAW files. A threshold shift is the vacuum step of a blank, which is the same stack with a layer of HfO₂, less this stack's. The blank's layer has as many cations as this one. What HSE06 adds to the blank is taken from a blank with eight. No cell was tested for whether bonds still join the silica to the hafnia.", "check_against_measurements": "At this dose the method failed its check. With La, Al and Y, mean shifts from the blank were 0.37 V off, where predicting no shift gives 0.29, though the three came out in the measured order. From the stack with no layer, which wasn't the check's zero, they were 0.20 V off. The measured values were interpolated or scaled from other doses, and the other elements and quantities are unchecked at this one. Measured with La alone, in other stacks: −55 mV for each 10¹⁴/cm² (Suarez-Segovia et al., IEEE Electron Device Letters), and −0.35 V from a cap of unknown dose (Sato et al., VLSI Symposium 2008). No measured shift was compared for Na.", "limits": "There is no silicon channel, gate metal or fixed charge, and the layer was put at the interface by hand. The potentials have no explicit long-range electrostatics. PET-MAD's energies favour large dipoles more than r²SCAN's do, so it probably exaggerates differences between layers. The slab's free faces can set its gap. The melt's height is fixed by an assumed volume for each oxide, which the added thickness mostly repeats.", "note": "This is one small glass. Its step scatters from glass to glass by 0.6 to 1.2 V, depending on the layer, so only the mean of many is a prediction. A state's shares are as the DFT code divides it among the atoms, and another division would give other shares.", "zero_of_the_shifts": "The blank only adds HfO₂ to HfO₂, which should shift nothing, yet its vacuum step lies 0.41 ± 0.05 V from that of the stack with no layer, for an unknown cause. So the zero of these shifts is unsure by about that much, and those from the blank were mostly more negative than the measured ones.", "threshold_shift_of_all_cells_V": {"mean": -1.613, "standard_error": 0.081, "cells": 126, "mean_from_the_stack_with_no_layer": -1.198}, "r2SCAN": {"vacuum_step_hafnia_less_silica_eV": 0.333, "slab_gap_eV": 3.579, "highest_filled_state_shares": {"O": 0.95, "Si": 0.0, "Hf": 0.05, "Na": 0.0, "La": 0.0}, "lowest_empty_state_shares": {"O": 0.65, "Si": 0.26, "Hf": 0.0, "Na": 0.07, "La": 0.01}, "threshold_shift_V": -2.315, "largest_force_left_eV_per_angstrom": 0.318, "dopants": {"La": {"effective_coordination_number": 5.8, "oxygen_bond_angstrom": 2.455, "share_of_its_oxygens_on_Si": 0.33, "share_of_its_oxygens_on_Hf": 0.7}, "Na": {"effective_coordination_number": 4.09, "oxygen_bond_angstrom": 2.368, "share_of_its_oxygens_on_Si": 0.57, "share_of_its_oxygens_on_Hf": 0.48}}, "Si_O_Si_bridges": 42, "oxygens_on_one_Si": 12, "O_O_bonds": 0}, "structure_from_the_learned_potentials": {"cell_angstrom": [10.5, 10.5, 30.0], "elements": "O O O O Si O Si O O O O O Si O O Si Si Si O Si Si O O O Si O Si O O Si O O O Si O O O O O Si Si O O Si O O O O O Si Si O O O O O O Si Si O Si O O O Si Si O O Si O O Si O O Hf Hf O O O O O O O O O Hf Hf O Hf O Hf Hf Hf Hf O O Hf O Hf O O O O O O O O Hf Hf O Hf Hf Hf O O O Hf O O O O O O Hf O Hf O O O O O O Hf Hf O O O Hf O O O O Hf Hf Na O O O Na O O Na La La Na Na La O Na O O La La O O O O La", "tags": "101100001101111010111001000011101101111100010001011101000000111001010010112112121122211212111222212212111212222211222221211211111212212111122212111111111111111111111111", "positions_angstrom": [[4.812, 6.82, 10.565], [8.443, 6.073, 7.84], [7.936, 5.351, 10.354], [5.088, 9.214, 11.653], [9.724, 2.888, 8.321], [2.887, 0.908, 8.025], [4.263, 3.494, 6.993], [10.034, 6.24, 5.83], [3.933, 8.937, 9.347], [0.132, 7.548, 19.217], [4.219, 4.968, 6.326], [0.934, 9.437, 9.994], [3.369, 1.743, 9.3], [4.506, 0.699, 14.028], [0.629, 7.793, 12.361], [7.697, 0.242, 5.851], [0.992, 3.795, 12.739], [8.454, 5.959, 6.206], [10.275, 0.708, 11.481], [0.934, 6.632, 11.251], [6.001, 0.75, 14.76], [3.634, 6.554, 8.188], [2.22, 6.694, 6.024], [10.241, 3.287, 11.804], [1.938, 1.7, 6.939], [7.77, 4.581, 5.616], [6.352, 8.117, 6.11], [4.83, 7.526, 5.966], [2.319, 8.351, 14.368], [4.984, 9.87, 10.157], [7.946, 2.011, 11.868], [3.028, 2.708, 6.237], [8.904, 8.85, 9.09], [9.139, 5.663, 9.296], [8.655, 2.882, 7.134], [9.201, 2.024, 9.568], [4.838, 7.081, 13.284], [6.846, 9.984, 14.171], [2.109, 1.444, 10.323], [9.368, 2.046, 11.209], [7.491, 9.409, 8.494], [9.236, 10.458, 5.407], [0.541, 7.594, 7.925], [1.227, 0.221, 10.982], [6.641, 9.567, 5.378], [3.904, 3.24, 8.586], [10.012, 4.357, 8.956], [6.562, 9.862, 9.737], [6.643, 8.289, 7.693], [3.611, 7.326, 9.598], [5.391, 7.578, 11.891], [1.962, 10.115, 12.319], [7.672, 0.173, 7.485], [8.842, 5.969, 12.959], [0.144, 10.117, 7.692], [0.609, 8.67, 5.523], [5.844, 3.1, 6.822], [0.024, 8.908, 8.773], [0.727, 7.261, 6.324], [7.322, 1.73, 5.298], [1.276, 8.976, 13.323], [1.292, 5.304, 12.105], [2.234, 7.048, 10.373], [1.306, 0.767, 5.767], [0.179, 10.134, 6.062], [7.636, 5.8, 11.935], [0.671, 2.4, 7.74], [10.17, 6.591, 10.198], [3.73, 6.478, 6.591], [7.495, 7.1, 5.564], [4.622, 0.977, 10.043], [7.357, 3.101, 6.205], [1.948, 1.021, 15.785], [1.299, 3.872, 19.677], [7.301, 7.282, 24.273], [9.761, 3.569, 19.997], [10.058, 4.991, 18.018], [8.449, 2.033, 24.701], [5.344, 4.226, 18.562], [8.775, 3.784, 22.888], [9.4, 9.924, 17.708], [9.81, 8.991, 21.037], [3.199, 5.529, 24.699], [0.801, 3.78, 22.695], [0.762, 9.032, 24.654], [9.758, 0.448, 19.467], [4.339, 5.749, 17.851], [8.45, 9.03, 24.701], [6.082, 4.033, 20.464], [6.05, 3.784, 22.689], [1.286, 8.564, 20.525], [3.868, 0.447, 17.466], [8.718, 7.211, 20.317], [7.302, 3.782, 24.275], [3.205, 9.036, 24.698], [6.009, 9.034, 24.643], [4.641, 9.034, 23.168], [7.736, 4.672, 15.933], [9.893, 9.033, 23.179], [3.204, 2.033, 24.697], [6.634, 2.217, 14.79], [3.52, 3.782, 22.88], [4.696, 9.107, 21.113], [5.108, 10.406, 18.859], [10.023, 2.148, 18.426], [3.525, 7.283, 22.888], [9.93, 1.889, 21.022], [4.64, 2.034, 23.168], [7.304, 0.281, 24.275], [0.76, 2.034, 24.656], [9.892, 2.034, 23.18], [2.054, 3.781, 24.278], [6.037, 0.196, 20.588], [0.627, 3.846, 14.311], [8.774, 7.286, 22.883], [6.004, 5.533, 24.645], [2.054, 7.282, 24.279], [6.051, 7.281, 22.687], [0.803, 7.285, 22.694], [4.669, 5.479, 21.03], [3.524, 0.285, 22.881], [7.126, 8.601, 20.315], [4.697, 6.149, 15.993], [2.059, 0.282, 24.28], [1.228, 10.145, 19.394], [5.505, 7.305, 20.569], [3.708, 3.283, 15.275], [3.124, 9.202, 16.953], [7.725, 0.503, 19.583], [0.757, 5.537, 24.647], [10.117, 7.15, 15.752], [8.447, 5.535, 24.698], [4.638, 5.532, 23.17], [1.196, 5.785, 19.207], [6.008, 2.035, 24.642], [2.512, 7.074, 20.033], [9.917, 5.539, 20.87], [2.917, 1.877, 14.275], [7.806, 3.474, 19.71], [8.777, 0.282, 22.889], [0.803, 0.282, 22.699], [6.052, 0.282, 22.688], [8.779, 6.1, 16.804], [9.888, 5.536, 23.174], [1.303, 6.076, 14.591], [7.398, 7.644, 15.907], [8.185, 7.101, 18.405], [2.291, 2.835, 12.612], [7.446, 2.914, 17.509], [7.025, 7.386, 11.858], [0.027, 9.544, 14.18], [8.707, 3.504, 13.9], [0.808, 9.252, 16.541], [1.365, 3.097, 17.16], [7.181, 10.493, 12.01], [2.66, 2.276, 20.473], [4.572, 8.358, 15.16], [5.191, 7.355, 18.585], [6.423, 3.253, 10.757], [2.937, 1.966, 18.225], [7.127, 5.94, 20.61], [5.737, 4.47, 14.676], [7.157, 9.139, 17.809], [6.519, 4.774, 12.456], [2.368, 5.43, 17.625], [5.188, 2.072, 20.925], [5.581, 0.251, 16.301], [8.597, 8.111, 14.056]]}, "structure_after_r2SCAN": {"cell_angstrom": [10.5, 10.5, 30.0], "elements": "O O O O Si O Si O O O O O Si O O Si Si Si O Si Si O O O Si O Si O O Si O O O Si O O O O O Si Si O O Si O O O O O Si Si O O O O O O Si Si O Si O O O Si Si O O Si O O Si O O Hf Hf O O O O O O O O O Hf Hf O Hf O Hf Hf Hf Hf O O Hf O Hf O O O O O O O O Hf Hf O Hf Hf Hf O O O Hf O O O O O O Hf O Hf O O O O O O Hf Hf O O O Hf O O O O Hf Hf Na O O O Na O O Na La La Na Na La O Na O O La La O O O O La", "tags": "101100001101111010111001000011101101111100010001011101000000111001010010112112121122211212111222212212111212222211222221211211111212212111122212111111111111111111111111", "positions_angstrom": [[4.763, 6.794, 10.562], [8.443, 6.073, 7.84], [7.933, 5.368, 10.352], [5.024, 9.201, 11.621], [9.724, 2.888, 8.321], [2.887, 0.908, 8.025], [4.263, 3.494, 6.993], [10.034, 6.24, 5.83], [3.908, 8.916, 9.292], [0.34, 8.187, 18.768], [4.219, 4.968, 6.326], [0.918, 9.516, 9.966], [3.365, 1.764, 9.29], [4.95, 1.46, 13.42], [0.656, 7.929, 12.278], [7.697, 0.242, 5.851], [0.84, 3.915, 12.795], [8.454, 5.959, 6.206], [10.308, 0.803, 11.487], [0.892, 6.686, 11.243], [6.05, 1.162, 14.636], [3.634, 6.554, 8.188], [2.22, 6.694, 6.024], [10.082, 3.385, 11.872], [1.938, 1.7, 6.939], [7.77, 4.581, 5.616], [6.352, 8.117, 6.11], [4.83, 7.526, 5.966], [2.395, 8.494, 14.243], [4.942, 9.842, 10.115], [7.883, 1.993, 11.833], [3.028, 2.708, 6.237], [8.901, 8.853, 9.076], [9.135, 5.663, 9.301], [8.655, 2.882, 7.134], [9.217, 2.04, 9.576], [4.902, 7.091, 13.281], [6.927, 10.355, 14.214], [2.078, 1.574, 10.27], [9.324, 2.086, 11.23], [7.491, 9.409, 8.494], [9.236, 10.458, 5.407], [0.541, 7.594, 7.925], [1.231, 0.323, 10.928], [6.641, 9.567, 5.378], [3.904, 3.24, 8.586], [10.012, 4.357, 8.956], [6.521, 9.859, 9.708], [6.643, 8.289, 7.693], [3.578, 7.319, 9.596], [5.379, 7.566, 11.862], [2.079, 10.204, 12.176], [7.672, 0.173, 7.485], [8.973, 6.231, 12.802], [0.144, 10.117, 7.692], [0.609, 8.67, 5.523], [5.844, 3.1, 6.822], [0.024, 8.908, 8.773], [0.727, 7.261, 6.324], [7.322, 1.73, 5.298], [1.364, 9.112, 13.202], [1.243, 5.353, 12.068], [2.19, 7.066, 10.334], [1.306, 0.767, 5.767], [0.179, 10.134, 6.062], [7.701, 5.906, 11.921], [0.671, 2.4, 7.74], [10.156, 6.645, 10.151], [3.73, 6.478, 6.591], [7.495, 7.1, 5.564], [4.578, 0.947, 10.04], [7.357, 3.101, 6.205], [2.251, 1.144, 15.643], [1.396, 4.446, 19.284], [7.537, 8.029, 23.833], [9.819, 4.199, 19.56], [10.03, 5.517, 17.76], [8.685, 2.779, 24.261], [5.189, 4.999, 18.299], [9.011, 4.53, 22.448], [9.578, 10.477, 17.399], [10.148, 9.726, 20.564], [3.434, 6.275, 24.259], [1.037, 4.526, 22.255], [0.998, 9.778, 24.214], [9.941, 1.036, 19.109], [4.174, 6.601, 17.859], [8.686, 9.777, 24.261], [6.186, 4.741, 20.035], [6.285, 4.531, 22.249], [1.586, 9.11, 20.051], [3.636, 0.673, 17.372], [8.932, 7.912, 19.912], [7.537, 4.529, 23.835], [3.44, 9.782, 24.258], [6.244, 9.78, 24.202], [4.876, 9.781, 22.728], [7.725, 5.014, 15.806], [10.128, 9.779, 22.739], [3.439, 2.779, 24.257], [6.774, 2.492, 15.129], [3.756, 4.529, 22.44], [4.907, 9.837, 20.661], [5.37, 11.086, 18.396], [10.145, 2.73, 18.032], [3.761, 8.03, 22.448], [10.096, 2.543, 20.6], [4.876, 2.781, 22.728], [7.54, 1.028, 23.834], [0.995, 2.78, 24.216], [10.128, 2.78, 22.74], [2.29, 4.528, 23.838], [6.239, 0.948, 20.128], [0.495, 4.112, 14.347], [9.009, 8.032, 22.443], [6.24, 6.28, 24.205], [2.29, 8.029, 23.839], [6.287, 8.028, 22.247], [1.039, 8.032, 22.254], [4.883, 6.295, 20.616], [3.76, 1.032, 22.441], [7.413, 9.355, 19.927], [4.628, 6.612, 15.957], [2.294, 1.029, 23.84], [1.634, 10.663, 18.879], [5.824, 8.061, 20.165], [3.58, 3.626, 15.026], [3.158, 9.239, 16.908], [7.95, 1.219, 19.142], [0.992, 6.283, 24.206], [10.118, 7.453, 15.444], [8.682, 6.282, 24.258], [4.873, 6.279, 22.73], [1.204, 6.309, 18.744], [6.244, 2.782, 24.202], [2.751, 7.547, 19.386], [10.105, 6.224, 20.464], [3.132, 2.038, 14.102], [7.864, 4.114, 19.26], [9.012, 1.029, 22.449], [1.038, 1.028, 22.259], [6.287, 1.028, 22.248], [8.714, 6.547, 16.512], [10.124, 6.282, 22.734], [1.521, 6.275, 14.7], [7.403, 7.946, 15.55], [8.385, 7.809, 18.019], [2.066, 2.865, 12.645], [7.838, 3.1, 17.173], [7.007, 7.445, 11.739], [0.141, 9.795, 14.0], [8.592, 3.691, 13.969], [0.88, 9.402, 16.367], [1.57, 3.583, 16.822], [6.642, 10.811, 12.056], [2.769, 2.962, 20.19], [4.648, 8.665, 15.038], [5.495, 8.086, 18.185], [6.273, 3.311, 11.107], [3.042, 2.424, 17.985], [7.373, 6.637, 20.195], [5.667, 4.867, 14.828], [7.303, 9.768, 17.374], [6.679, 4.88, 12.601], [2.293, 5.982, 17.12], [5.363, 2.794, 20.502], [5.042, 0.537, 15.816], [8.685, 8.435, 13.752]]}, "run_times": ["melt and quench of 2 cells with the learned potential PET-MAD, 64 runs (168 atoms): 3,001 to 10,819 s each on 4 vCPUs (AMD EPYC, Intel Xeon).", "r²SCAN relaxation, 126 runs (168 atoms): 140 to 1,086 s each on 16 vCPUs (AMD EPYC, Intel Xeon).", "HSE06 single point, 4 runs (168 atoms): 629 to 934 s each on 16 vCPUs (AMD EPYC, Intel Xeon)."]}